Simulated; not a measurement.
{"formula": "Ag8SnSe6", "space_group": "Pmn2_1", "property": "band gap", "method": {"name": "HSE06, without phonons or spin–orbit coupling, but for the values that name the coupling", "program": "dft", "known_error": "In our tests on 80 compounds of Cu or Ag, HSE06 missed the measured gap by 0.35 eV on average, and was usually too narrow."}, "notes": ["The change that spin–orbit coupling makes to the gap is from HSE06 made self-consistent with it."], "caution": "The crystal's structure or ground state is in some doubt; see the notes after the results.", "values": {"band_gap_eV": 0.84, "gap_type": "direct", "valence_top_at": "Γ", "conduction_bottom_at": "Γ", "least_direct_gap_eV": 0.84, "band_gap_with_spin_orbit_eV": 0.8, "least_direct_gap_with_spin_orbit_eV": 0.8}, "measured": ["Measured: band gap 0.82 eV.", "Measured: optical gap 0.83 eV (β', 295 K, absorption edge)."], "structure": {"cell": {"a": 8.057, "b": 7.843, "c": 11.028}, "sites": [["Ag", "2a", 0, 0.1224, 0], ["Ag", "2a", 0, 0.2096, 0.4288], ["Ag", "4b", 0.2181, 0.6663, 0.0978], ["Ag", "4b", 0.212, 0.612, 0.8244], ["Ag", "4b", 0.1921, 0.0338, 0.2226], ["Sn", "2a", 0, 0.7486, 0.475], ["Se", "2a", 0, 0.3128, 0.2031], ["Se", "2a", 0, 0.5007, 0.6225], ["Se", "2a", 0, 0.7915, 0.9561], ["Se", "2a", 0, 1.0051, 0.613], ["Se", "4b", 0.2405, 0.2538, 0.8479]], "relaxed_in": "r²SCAN", "starting_structure": "a measured one from the Crystallography Open Database"}, "ground_state": {"method": "r²SCAN", "program": "dft", "energy_above_hull_meV_per_atom": 0, "band_gap_eV": 0.37, "band_gap_with_spin_orbit_eV": 0.35, "magnetic_order": "none"}, "notes_on_the_results": {"notes": ["The remaining notes are on the crystal's structure and ground state.", "The crystal's relaxation moved far from the starting structure."]}, "run_times": {"this_property": ["HSE06 single point with band energies, 2 runs (30 atoms): 72 s (8 k-points, bands at 1 k-point) and 2.0 min (24 k-points, bands at 5 k-points) on 32 vCPUs (AMD EPYC).", "HSE06 single point (30 atoms, 24 k-points): 3.8 min on 32 vCPUs (AMD EPYC).", "HSE06+SOC single point with band energies (30 atoms, 8 k-points, bands at 1 k-point): 22 min on 32 vCPUs (Intel Xeon).", "Together these used 16 vCPU-hours."]}}